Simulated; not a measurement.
{"formula": "Li3Fe3CrO8", "space_group": "C2/m", "property": "refractive index and optical absorption", "method": {"name": "r²SCAN+U by independent particles, moved to HSE06's gap, without excitons, local fields, phonons or spin–orbit coupling", "program": "dft", "known_error": "We have no test on magnets, and in our tests on 54 other crystals with direct gaps over 1.2 eV, it missed the refractive index measured below the gap by 3% on average."}, "notes": ["The onsets share the error of HSE06's gap. In our tests on 44 magnetic insulators of 3d metals, HSE06 missed the measured gap, mostly an edge of absorption, by 0.7 eV on average, and was usually too wide.", "Coordinates of k are in the reciprocal axes of the conventional cell.", "The remaining notes are on the crystal's structure and ground state.", "In our tests on oxides, the gap in r²SCAN with a U missed measured ones by 0.5 eV on average, and was about as often too wide as too narrow.", "r²SCAN+U can choose the wrong magnetic order, or give one to a crystal that really has none.", "With a U, an order of the d orbitals can distort a crystal far more than it really does."], "caution": "Some of these results are doubtful; see the notes after them.", "structure": {"cell": {"a": 10.246, "b": 5.867, "c": 5.873, "beta": 124.93}, "sites": [["Li", "2a", 0, 0, 0], ["Li", "4e", 0.25, 0.25, 0], ["Fe", "2d", 0, 0.5, 0.5], ["Fe", "4f", 0.25, 0.25, 0.5], ["Cr", "2c", 0, 0, 0.5], ["O", "4i", 0.2331, 0, 0.7193], ["O", "4i", 0.2626, 0, 0.2756], ["O", "8j", 0.0062, 0.2339, 0.2826]], "relaxed_in": "r²SCAN+U (U = 2.5 eV on Fe and 1 eV on Cr)", "starting_structure": "a calculated one from the Alexandria database"}, "values": {"refractive_index_at_long_wavelengths": 2.2, "electronic_permittivity": 4.84, "refractive_index_at_589_nm": 2.51, "refractive_index_at_589_nm_by_polarisation": {"at 45° from c": 2.07, "at 10° from a": 2.42, "along b": 2.95}, "birefringence_at_long_wavelengths": 0.415, "birefringence_at_589_nm": 0.883, "abbe_number": null, "onset_of_direct_absorption_at_1_per_μm_eV": 2.25, "onset_above_band_gap_eV": 0.22, "onset_of_direct_absorption_at_10_per_μm_eV": 2.33, "direct_absorption_at_589_nm_per_μm": 0, "efficiency_of_an_ideal_solar_cell_0.5_μm_thick_by_direct_absorption_percent": 15.7}, "ground_state": {"method": "r²SCAN+U", "program": "dft", "energy_above_hull_meV_per_atom": 83, "magnetic_order": "ferrimagnetic", "kind_of_order_is_decided_in_this_method": false}, "notes_on_the_results": {"notes": ["Every transition is moved up by 1.35 eV, which makes the least direct gap 2.16 eV, as in HSE06. The band gap in HSE06 is 2.03 eV, and without phonons nothing is absorbed between the two.", "The transition across r²SCAN+U's least direct gap, at the zone-boundary point k = (1, 0, 0), is forbidden or nearly so: its Kane energy 2|p|²/m is under 0.01 eV. The first transition at that point whose mean Kane energy is 1 eV or more lies 2.72 eV higher.", "Some polarisation reaches 1 per μm at 2.24 eV, and at 2.34 eV all of them do, a spread of 0.10 eV. The first polarisation lies along b and the last at 58° from c, 90° apart.", "Up to 9 eV, the mean ε₂, smoothed by 0.1 eV, has peaks of 3.3 at 2.5 eV, 5.6 at 6.2 eV and 6.1 at 7.4 eV.", "The mean index doesn't rise from 656 nm to 486, where it is 2.38 and 2.12, so it has no Abbe number.", "Sunlight (AM1.5G) offers 13.9 mA/cm² above the band gap of 2.03 eV, of which a film 500 nm thick on a mirror, with no reflection at its front, absorbs 9.9 by direct transitions. With only the radiative loss of a perfect absorber with that gap, a film's efficiency would be 15.7%. That is as uncertain as the absorption near the edge.", "The shift exceeds the gap that it corrects, so the strength of the absorption near the edge is uncertain. Where that absorption is strong, the index is uncertain too, even at long wavelengths. In a magnet one shift for all transitions is crude, and those within an ion's own shell, which colour many such crystals, are missing.", "The remaining notes are on the crystal's structure and ground state.", "The crystal's structure is within 0.1 Å of space group R-3m.", "The crystal's relaxation began in space group R-3m with 15 atoms in the primitive cell, and didn't keep that symmetry.", "The magnetic order is undecided, since the lowest states are too close to rank with confidence."]}, "run_times": {"this_property": ["HSE06 single point with band energies (15 atoms, 48 k-points, bands at 5 k-points, spin-polarised): 59 s on 16 vCPUs (Intel Xeon).", "r²SCAN+U single point with independent-particle optics (15 atoms, 300 k-points, 118 bands, k·p interpolation between the k-points, spin-polarised): 1.7 min on 16 vCPUs (Intel Xeon).", "r²SCAN+U single point with independent-particle optics (15 atoms, 300 k-points, 1 k-point for the optics, 39 empty bands, spin-polarised): 63 s on 16 vCPUs (Intel Xeon).", "Together these used 60 vCPU-minutes."]}}